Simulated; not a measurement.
{"formula": "Ag2InGaO4", "space_group": "P-3m1", "property": "point defect", "of": {"defect": "Sn on In's site"}, "method": {"name": "DD-RSH-CAM supercell at one k-point, with the atoms held where r²SCAN left them after a search in PBEsol, and corrected for its size", "program": "VASP 6.6.1, with our DFT code for the band gap and the permittivities, and pydefect 0.10.1 for the correction", "known_error": "Seventeen donors' levels were 0.19 eV from measured ones on average, but the six deeper than 0.1 eV were 0.4 off and the worst 1.7."}, "notes": ["Charges from +1 to −1 were calculated, in a supercell of 96 atoms whose images lie 10.8 Å apart. There, at one mean-value k-point, away from Γ, VASP relaxed nine defect structures with PBEsol, and then, with r²SCAN, the best at each charge that the defect held. A relaxation stops, often at its first step in the second functional, once it is predicted to gain under 4 meV more in the first or 8 meV in the second, and that gain is counted. One that runs out of steps may have up to 50 meV left. The size correction (after Kumagai and Oba) uses a static permittivity of 7.8 to 11.2 by axis.", "Only the nearest neighbours are listed, so longer bonds may be left out.", "The remaining notes are on the crystal's structure and ground state.", "r²SCAN puts Cu's and Ag's filled d levels too high, so such a compound's gap is typically 0.8 to 1.5 eV too narrow, and can close."], "caution": "Some of these results are doubtful; see the notes after them.", "values": {"host_band_gap_eV": 2.41, "stable_charges": [1, 0], "transition_levels": [{"charges": "+1/0", "above_valence_band_eV": 2.37, "below_conduction_band_eV": 0.05, "kind": "shallow donor"}]}, "structure": {"cell": {"a": 3.129, "c": 12.581}, "sites": [["Ag", "2d", "1/3", "2/3", 0.2575], ["In", "1a", 0, 0, 0], ["Ga", "1b", 0, 0, 0.5], ["O", "2d", "1/3", "2/3", 0.0915], ["O", "2d", "1/3", "2/3", 0.4242]], "relaxed_in": "r²SCAN", "starting_structure": "a calculated one from the Open Quantum Materials Database"}, "ground_state": {"method": "r²SCAN", "program": "our DFT code", "energy_above_hull_meV_per_atom": 49, "magnetic_order": "none"}, "notes_on_the_results": {"notes": ["VASP then ran DD-RSH-CAM on two of the defect's structures and on the perfect cell, with the atoms held. Those are the states that were stable in r²SCAN or might become so, and the hybrid hasn't tested any other charge. The valence-band top is the perfect cell's highest level, moved by r²SCAN's step from its k-point to the true top, and the gap of 2.4 eV is DD-RSH-CAM's by our DFT code. DD-RSH-CAM's share of exact exchange falls from 100% at short range to 19% at long range, which is the inverse of the crystal's electronic permittivity, and is half way between at 0.3 Å.", "As the Fermi level rises through the gap, the defect's charge goes from +1 to 0. (+1/0) is shallow: no deeper state of its electron was found, and a hydrogen-like model with a calculated band mass of 0.33 free-electron masses binds it by roughly 0.046 eV. No negative state was found to be stable in the gap.", "Counting from the valence-band top, the study from r²SCAN's energies, in HSE06's gap of 1.8 eV, has (+1/0) shallow, about 0.046 eV from the conduction-band bottom by a hydrogen-like model.", "At a charge of +1, it has 6 O at 2.06 Å, where In had 6 O at 2.14 Å.", "In DD-RSH-CAM some of the charge is in a band at a charge of 0, so that state is left out.", "At a charge of −1 the extra electrons spread widely from each of the search's usual starting structures that settled in PBEsol, whose conduction band lies too low. So three distorted starting structures were relaxed again at a k-point where that band lies 0.97 eV higher. None gave a settled structure with those electrons localised in the gap. A DX centre isn't ruled out.", "These further numbers aren't settled. A state at a charge of 0 isn't counted, since some of the charge is in a band. If it is counted, then by DD-RSH-CAM's own states, at +1 and 0, (+1/0) lies 0.03 eV inside the conduction band. The energy of so spread an electron depends on the cell. At its one k-point, the perfect crystal's lowest empty level lies 0.59 eV above the conduction-band bottom, and the electron gains up to 0.31 eV by exchange with itself.", "A shallow level's depth isn't the hybrid's own, since the model takes its mass and permittivity from the study in r²SCAN. In our tests on nine oxides of Zn, Cd or main-group metals, DD-RSH-CAM's gap was always wider than the measured one, by 0.7 eV on average. So this gap may be too wide, and levels may lie nearer one edge or both than is given."]}, "run_times": {"this_property": ["Our DFT code, r²SCAN DFPT permittivity and Born charges with their ground state (8 atoms, 225 k-points, further k-points of its own for the field's response): 25 s on 16 vCPUs (Intel Xeon).", "Our DFT code, RPA@r²SCAN dielectric matrix at one q-point with its ground state (8 atoms, 9 k-points, 957 empty bands, 150 eV screening cutoff): 11 s on 16 vCPUs (AMD EPYC).", "Our DFT code, DD-RSH-CAM single point (8 atoms, 225 k-points): 40 s on 16 vCPUs (AMD EPYC).", "Our DFT code, DD-RSH-CAM's screened stand-in single point with band energies (8 atoms, 225 k-points, bands at 2 k-points): 57 s on 16 vCPUs (AMD EPYC).", "Our DFT code, r²SCAN single point (8 atoms, 144 k-points): 5 s on 4 vCPUs (Intel Xeon 6975P-C).", "Our DFT code, HSE06 single point with band energies (8 atoms, 225 k-points, bands at 2 k-points): 49 s on 16 vCPUs (AMD EPYC).", "Our DFT code, r²SCAN single point with band energies (8 atoms, 225 k-points, bands at 4 k-points): 5 s on 4 vCPUs (Intel Xeon).", "Our DFT code, r²SCAN DFPT Γ-point phonons, permittivity and Born charges with their ground state (8 atoms, 225 k-points, further k-points of its own for the field's response): 2.6 min on 4 vCPUs (Intel Xeon Platinum 8488C).", "pydefect, finite-size charge corrections, 9 runs: 2 to 4 s each on 4 vCPUs, summing to 23 s.", "Its runs, timed or not, include those on the perfect crystal, and the semilocal search for the defect's structures."]}}